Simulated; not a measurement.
{"formula": "Rb2SrZn2Se4", "space_group": "C2/m", "property": "spin–orbit splittings at the band edges", "method": {"name": "r²SCAN with spin–orbit coupling", "program": "dft", "known_error": "In our tests on 11 semiconductors with no atom heavier than tellurium, r²SCAN's split-off energies were typically 5% under the measured ones (in Carrier and Wei, arXiv:cond-mat/0403409), while its gaps are usually too narrow, and its spin splittings have had only one test against measurement (Sakano et al., arXiv:1205.3005)."}, "notes": ["The bands, and so the gap, were made self-consistent with spin–orbit coupling, with no atom moved.", "The crystal has an inversion, which with time reversal keeps every level twofold, so no band's spins are split.", "Coordinates of k are in the reciprocal axes of the conventional cell.", "The remaining notes are on the crystal's structure and ground state.", "The gap in r²SCAN+rVV10 is typically 20 to 30% too narrow, by our tests."], "values": {"r²SCAN_gap_without_the_coupling_eV": 2.18, "r²SCAN_gap_with_the_coupling_eV": 2.16, "valence_top_at": "zone-boundary point k = (1, 0, −0.5)", "conduction_bottom_at": "Γ", "valence_spin_splitting_meV": 0, "valence_spin_splitting_coefficient_α_eV_Å": 0, "conduction_spin_splitting_meV": 0, "conduction_spin_splitting_coefficient_α_eV_Å": 0}, "structure": {"cell": {"a": 16.198, "b": 4.202, "c": 8.162, "beta": 110.4}, "sites": [["Rb", "4i", 0.1271, 0, 0.545], ["Sr", "2a", 0, 0, 0], ["Zn", "4i", 0.3279, 0, 0.028], ["Se", "4i", 0.2086, 0, 0.1643], ["Se", "4i", 0.4723, 0, 0.244]], "relaxed_in": "r²SCAN+rVV10", "starting_structure": "a calculated one from the Alexandria database"}, "ground_state": {"method": "r²SCAN+rVV10", "program": "dft", "energy_above_hull_meV_per_atom": 18, "magnetic_order": "none"}, "notes_on_the_results": {"notes": ["Without the coupling, neither edge is a threefold level that lies clear of the other bands, so no split-off energy is given."]}, "run_times": {"this_property": ["r²SCAN single point, 2 runs (9 atoms): 7 s (36 k-points) and 17 s (160 k-points) on 4 vCPUs (AMD EPYC).", "r²SCAN single point with band energies, 3 runs (9 atoms, 36 k-points): from 7 s (bands at 11 k-points) to 18 s (bands at 85 k-points) on 4 vCPUs (AMD EPYC), summing to 33 s.", "r²SCAN+SOC single point with band energies (9 atoms, 36 k-points, with a search for the band edges over many further k-points): 8 s on 16 vCPUs (AMD EPYC).", "Together these used 5.9 vCPU-minutes."]}}